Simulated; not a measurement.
{"formula": "BaAg2HfSe4", "space_group": "I222", "property": "second-order optical susceptibility", "method": {"name": "r²SCAN perturbation theory to third order, for the electrons at low frequency with the ions held, on the structure from r²SCAN+rVV10", "program": "The DFT code, with our own scripts for the figures over directions", "known_error": "In our tests on CdTe, ZnGeP₂, GaAs and ZnO, whose gaps in r²SCAN are under 1.5 eV, the largest entries were 1.2, 1.2, 1.35 and 3.2 times those measured with infrared light (ZnO's by Zu et al., arXiv:2304.14532), and a smaller entry was far rougher."}, "notes": ["The response has local fields but no excitons, and keeps r²SCAN's own gap, which is about 1.0 eV on its k-mesh, though a mesh can miss the band edges.", "d is half of χ⁽²⁾, in Voigt's notation with x, y and z along a, b and c. Symmetry, and Kleinman's at low frequency, gives the entries that aren't listed, and all change sign in the inverted crystal.", "A powder's d is Kurtz and Perry's root mean square over orientations, which ignores phase matching. The largest d is a size, without its sign.", "The values leave out spin–orbit coupling.", "The remaining notes are on the crystal's structure and ground state.", "r²SCAN+rVV10 puts Cu's and Ag's filled d levels too high, so such a compound's gap is typically 0.6 to 1.1 eV too narrow, and can close."], "structure": {"cell": {"a": 6.865, "b": 7.573, "c": 8.509}, "sites": [["Ag", "4i", 0, 0, 0.333], ["Ba", "2b", 0.5, 0, 0], ["Hf", "2d", 0, 0.5, 0], ["Se", "8k", 0.1996, 0.2998, 0.8271]], "relaxed_in": "r²SCAN+rVV10", "starting_structure": "a calculated one from the Alexandria database"}, "values": {"powder_d_pm_per_V": 13.6, "largest_d_with_pump_and_harmonic_polarised_alike_pm_per_V": 18.6, "light_polarised_for_that_d": "at θ = 55° from z and φ = 45° from x", "d_pm_per_V": {"d14": 16.1}, "refractive_indices_for_light_polarised": {"along a": 2.663, "along b": 2.625, "along c": 2.551}, "miller_ratio_pm_per_V": 0.069}, "ground_state": {"method": "r²SCAN+rVV10", "program": "dft", "energy_above_hull_meV_per_atom": 91, "magnetic_order": "none"}, "notes_on_the_results": {"notes": ["Miller's ratio is the powder's d over the cube of the mean linear susceptibility. The run bounds its own numerical error at 0.02 pm/V in an entry of d."]}, "run_times": {"this_property": ["r²SCAN DFPT Raman tensors and χ⁽²⁾ with their ground state (8 atoms, 4×4×4 k-mesh, 6×6×6 k-mesh for the density and further k-points of its own for the field's response): 5.6 min on 16 vCPUs (Intel Xeon)."]}}